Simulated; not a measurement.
{"formula": "Ni2Mn3V(PO4)6", "space_group": "P1", "property": "band gap", "method": {"name": "HSE06, without phonons or spin–orbit coupling", "program": "dft", "known_error": "In our tests on 44 magnetic insulators of 3d metals, HSE06 missed the measured gap, mostly an edge of absorption, by 0.7 eV on average, and was usually too wide."}, "notes": ["The least direct gap is taken within one spin.", "HSE06's band edges were sought on its k-mesh, at points where the ground state's bands lie at or near their edges, and where its own levels pointed to a narrower gap. So a place that symmetry doesn't fix is usually taken from those bands, and is only rough.", "HSE06 can hold up moments and open a false gap in a compound that is really a metal, as many with one d electron or a mixed valence are.", "Coordinates of k are in the reciprocal axes of the conventional cell.", "The remaining notes are on the crystal's structure and ground state.", "r²SCAN+U can choose the wrong magnetic order, or give one to a crystal that really has none.", "With a U, an order of the d orbitals can distort a crystal far more than it really does."], "caution": "The crystal's structure or ground state is in some doubt; see the notes after the results.", "structure": {"cell": {"a": 8.205, "b": 8.419, "c": 8.422, "alpha": 119.93, "beta": 90.02, "gamma": 118.47}, "sites": [["Ni", "1a", 0, 0, 0], ["Ni", "1a", 0.4991, 0.9918, 0.4964], ["Mn", "1a", 0.135, 0.7087, 0.8563], ["Mn", "1a", 0.3608, 0.2832, 0.6421], ["Mn", "1a", 0.8561, 0.2787, 0.1405], ["V", "1a", 0.6435, 0.7117, 0.3595], ["P", "1a", 0.0443, 0.7781, 0.5355], ["P", "1a", 0.2474, 0.4965, 0.0409], ["P", "1a", 0.4567, 0.213, 0.2543], ["P", "1a", 0.545, 0.7972, 0.7549], ["P", "1a", 0.7475, 0.4922, 0.9559], ["P", "1a", 0.9523, 0.1991, 0.4526], ["O", "1a", 0.0461, 0.8137, 0.7354], ["O", "1a", 0.0846, 0.316, 0.0614], ["O", "1a", 0.1173, 0.1734, 0.4865], ["O", "1a", 0.188, 0.6251, 0.0089], ["O", "1a", 0.2435, 0.9419, 0.5466], ["O", "1a", 0.2586, 0.0552, 0.1005], ["O", "1a", 0.3066, 0.3687, 0.8794], ["O", "1a", 0.3805, 0.8215, 0.8152], ["O", "1a", 0.4085, 0.6707, 0.2406], ["O", "1a", 0.449, 0.1738, 0.4165], ["O", "1a", 0.5115, 0.4463, 0.3337], ["O", "1a", 0.525, 0.5895, 0.7019], ["O", "1a", 0.5634, 0.8326, 0.5887], ["O", "1a", 0.5871, 0.3087, 0.7581], ["O", "1a", 0.6139, 0.1784, 0.1773], ["O", "1a", 0.6726, 0.6019, 0.114], ["O", "1a", 0.7484, 0.984, 0.9171], ["O", "1a", 0.7515, 0.0096, 0.4251], ["O", "1a", 0.8197, 0.3764, 0.9976], ["O", "1a", 0.8883, 0.8169, 0.4948], ["O", "1a", 0.9087, 0.6815, 0.948], ["O", "1a", 0.9375, 0.1644, 0.2501], ["O", "1a", 0.9752, 0.4076, 0.6066], ["O", "1a", 0.9901, 0.5484, 0.3769]], "relaxed_in": "r²SCAN+U (U = 2.4 eV on Ni, 1.7 eV on Mn and 1 eV on V)", "starting_structure": "a calculated one from the Materials Project"}, "values": {"band_gap_eV": 2.19, "gap_type": "indirect", "valence_top_at": "zone-boundary point k = (0.5, −0.5, 0)", "conduction_bottom_at": "zone-boundary point k = (0, 0.5, 0)", "least_direct_gap_eV": 2.24, "least_direct_gap_at": "near k = (0, 0.33, 0)", "sizes_of_the_largest_moments_within_atomic_spheres_μB": {"Mn": 3.3, "Ni": 1.75, "V": 0.79}}, "ground_state": {"method": "r²SCAN+U", "program": "dft", "energy_above_hull_meV_per_atom": 54, "band_gap_eV": 0.84, "magnetic_order": "ferrimagnetic"}, "notes_on_the_results": {"notes": ["Both edges belong to the majority spin.", "The remaining notes are on the crystal's structure and ground state.", "The crystal's relaxation began in space group R3 with 36 atoms in the primitive cell, and didn't keep that symmetry.", "In rougher runs, whose k-points may differ, another magnetic order lies only 3.7 meV per Ni or Mn or V atom above the one that is given, and has a gap in r²SCAN+U that is about 0.3 eV wider."]}, "run_times": {"this_property": ["HSE06 single point with band energies (36 atoms, 3×3×3 k-mesh, bands at 8 k-points, spin-polarised): 4.7 min on 16 vCPUs (AMD EPYC)."]}}